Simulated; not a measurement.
{"formula": "TiPd4Al5", "space_group": "P4/mmm", "property": "Bader charges", "method": {"name": "r²SCAN, with Bader's analysis of the density", "program": "our DFT code", "known_error": "In our tests on over 100 crystals, our DFT code's and VASP's mean charges of an element differed by 0.01 e in the median, and by about 0.3 e at most, in perchlorates, where our DFT code's match a calculation with all the electrons."}, "notes": ["Sites are numbered by element in the order of the structure's list, and are given only where an element's atoms differ by 0.05 e or more.", "A Bader charge is not an oxidation state: in a salt it's usually smaller, and in an alloy it also counts how the atoms share the space.", "Our own script averages the atoms' charges, and gives any maximum of the density on a bond between two like atoms of a non-metal or metalloid to those atoms.", "Electrons between the atoms, as in an electride, count as an atom's unless the density has a maximum there."], "structure": {"cell": {"a": 2.999, "c": 16.24}, "sites": [["Ti", "1a", 0, 0, 0], ["Pd", "2g", 0, 0, 0.2109], ["Pd", "2g", 0, 0, 0.4031], ["Al", "1d", 0.5, 0.5, 0.5], ["Al", "2h", 0.5, 0.5, 0.1142], ["Al", "2h", 0.5, 0.5, 0.307]], "relaxed_in": "r²SCAN", "starting_structure": "a calculated one from the Alexandria database"}, "values": {"mean_charges_e": {"Ti": 0.79, "Pd": -1.84, "Al": 1.32}, "charges_of_unlike_sites_e": {"Al1": 1.82, "Al2": 0.54, "Al3": 1.84}, "mean_basin_volumes_Å3": {"Ti": 13.3, "Pd": 21.8, "Al": 9.1}}, "ground_state": {"method": "r²SCAN", "program": "our DFT code", "energy_above_hull_meV_per_atom": 32, "magnetic_order": "none"}, "run_times": {"this_property": ["Our DFT code, r²SCAN single point with Bader charges (10 atoms, 576 k-points): 17 s on 4 vCPUs (AMD EPYC)."]}}